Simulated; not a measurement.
{"series": "Capture at the (-1/-2) level of B_Ge in SiGe, ordered as zinc blende (the real alloy is random), alone and with a neighbouring defect", "what_changes": "the neighbour", "about": "These values are gathered from the members' own records, and the series may have further members that aren't given here. A pair of members is compared in the methods that have both. The methods disagree on it if two put it in opposite orders, each by more than any stated margin, and it's otherwise too close to tell if one is within that margin. Signs are counted likewise. A percentage is null where the mean size is within the margin. Agreement between methods doesn't show that they're right.", "quantities": [{"quantity": "the level above the valence band, in eV", "methods_and_checks": ["DFT, in supercells of 120 to 224 sites, with the screened hybrid HSE06, r²SCAN with 1/ε∞ of exact exchange (DD-r²SCAN), the middle-range hybrid HISS and plain r²SCAN. Each has its own band edges and its own curves, along the line between the two charges' minima. A small v is a vacancy. HSE06's levels passed their lab check, missing 55 measured ones, mostly in Si, Ge and GaN, by 0.13 eV on average (10% of the gap), while HISS's and r²SCAN's failed it. HSE06's differences within a host missed by 0.14 eV, nearly their own mean size, its only three in oxides were about 0.4 eV too shallow, and no gate oxide or silicon nitride was checked."], "members": [{"member": "B_Ge–v_Ge", "note": "Its own record has further notes. The search for starts, in HSE06 or r²SCAN, met a state well under its own lowest B_Ge–v_Ge(-1), at this charge or another, in which the host had rearranged further or another defect had formed. That state wasn't taken as a start. The search for starts, in HSE06 or r²SCAN, met a state well under its own lowest B_Ge–v_Ge(-2), at this charge or another, in which the host had rearranged further or another defect had formed. That state wasn't taken as a start.", "HSE06": 0.65, "DD-r²SCAN": 0.59, "HISS": 0.81, "r²SCAN": 0.44}, {"member": "B_Ge–v_Si", "note": "Its own record has further notes.", "HSE06": 0.86, "DD-r²SCAN": 0.86, "HISS": 1.16, "r²SCAN": 0.65}], "agreement": {"margin": 0.03, "all methods": {"on_each_member's_sign": {"agree": 2, "disagree": 0}, "on_each_pair's_order": {"agree": 1, "disagree": 0}}, "DD-r²SCAN against HSE06": {"on_each_member's_sign": {"agree": 2, "disagree": 0}, "on_each_pair's_order": {"agree": 1, "disagree": 0}, "mean_difference": -0.03, "mean_absolute_difference_as_percent_of_the_mean_size": 4.0, "mean_absolute_difference_in_changes_between_members_as_percent_of_their_mean_size": 28.6}, "HISS against HSE06": {"on_each_member's_sign": {"agree": 2, "disagree": 0}, "on_each_pair's_order": {"agree": 1, "disagree": 0}, "mean_difference": 0.23, "mean_absolute_difference_as_percent_of_the_mean_size": 30.5, "mean_absolute_difference_in_changes_between_members_as_percent_of_their_mean_size": 66.7}, "r²SCAN against HSE06": {"on_each_member's_sign": {"agree": 2, "disagree": 0}, "on_each_pair's_order": {"agree": 1, "disagree": 0}, "mean_difference": -0.21, "mean_absolute_difference_as_percent_of_the_mean_size": 27.8, "mean_absolute_difference_in_changes_between_members_as_percent_of_their_mean_size": 0.0}}}, {"quantity": "the mean of the two charges' relaxation energies, in eV", "methods_and_checks": ["DFT, in supercells of 120 to 224 sites, with the screened hybrid HSE06, r²SCAN with 1/ε∞ of exact exchange (DD-r²SCAN), the middle-range hybrid HISS and plain r²SCAN. Each has its own band edges and its own curves, along the line between the two charges' minima. A small v is a vacancy. These missed their lab check: 20 in HSE06, mostly in GaN, were too large by 0.17 eV on average (53% of their mean), as an offset and not a factor, though changes within a host were good to 28%."], "members": [{"member": "B_Ge–v_Ge", "note": "Its own record has further notes.", "HSE06": 0.18, "DD-r²SCAN": 0.16, "HISS": 0.21, "r²SCAN": 0.12}, {"member": "B_Ge–v_Si", "note": "Its own record has further notes.", "HSE06": 0.16, "DD-r²SCAN": 0.13, "HISS": 0.18, "r²SCAN": 0.09}], "agreement": {"margin": 0.03, "all methods": {"on_each_member's_sign": {"agree": 2, "disagree": 0}, "on_each_pair's_order": {"agree": 0, "disagree": 0, "too_close_to_tell": 1}}, "DD-r²SCAN against HSE06": {"on_each_member's_sign": {"agree": 2, "disagree": 0}, "on_each_pair's_order": {"agree": 0, "disagree": 0, "too_close_to_tell": 1}, "mean_difference": -0.025, "mean_absolute_difference_as_percent_of_the_mean_size": 14.7, "mean_absolute_difference_in_changes_between_members_as_percent_of_their_mean_size": null}, "HISS against HSE06": {"on_each_member's_sign": {"agree": 2, "disagree": 0}, "on_each_pair's_order": {"agree": 0, "disagree": 0, "too_close_to_tell": 1}, "mean_difference": 0.025, "mean_absolute_difference_as_percent_of_the_mean_size": 14.7, "mean_absolute_difference_in_changes_between_members_as_percent_of_their_mean_size": null}, "r²SCAN against HSE06": {"on_each_member's_sign": {"agree": 2, "disagree": 0}, "on_each_pair's_order": {"agree": 0, "disagree": 0, "too_close_to_tell": 1}, "mean_difference": -0.065, "mean_absolute_difference_as_percent_of_the_mean_size": 38.2, "mean_absolute_difference_in_changes_between_members_as_percent_of_their_mean_size": null}}}]}